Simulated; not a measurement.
{"formula": "NbCo3", "space_group": "Pm-3m", "property": "relaxed structure and formation energy", "method": {"name": "r²SCAN", "program": "dft", "known_error": "On magnetic metals in our tests, it missed measured formation enthalpies by 0.08 eV per atom and volumes by 2% on average. Its competing phases and elements may have used any of our builds. Put on one zero, their energies agreed within 0.13 meV per atom in nine of ten, but about one magnetic run in fifty ended in another state."}, "notes": ["A learned potential took the relaxation's first steps, and DFT finished it. No distortion of lower symmetry was looked for, except any that an order of spins or orbitals brings, so the crystal may be unstable against one.", "The hull is built from a list of measured and predicted phases of these elements, in the same method. Most of those were relaxed by a learned potential and then loosely by DFT, which in a few left the potential's cell as it was.", "In our tests the cohesive energies of 22 transition metals missed by 0.4 eV per atom on average, and a compound carries its elements' errors in proportion.", "The states at the Fermi level are averaged over about 0.1 eV.", "The formation energy is relative to bcc Nb and ferromagnetic fcc Co (lower in r²SCAN than its usual form).", "The relaxed crystal is itself among the listed phases, one from the Materials Project.", "r²SCAN puts the magnetic metals Cr, Fe and Co too low in energy beside many of their compounds, so one that has been made can seem unstable, most of all where that element is among its competing phases. In our tests, the formation energies of CoSb, Co₂P, Zr₂Co, HfCo₂, FeGe, FeSi and Cr₃Si lay about 0.1 to 0.2 eV per atom above measured ones, but those of Pt's alloys with Cr or Fe (CrPt₃, FePt, FePt₃ and Fe₃Pt) lay about as far below.", "r²SCAN can give a metal moments that are too large, or that the real one lacks, and can choose the wrong order."], "structure": {"cell": {"a": 3.622}, "sites": [["Nb", "1a", 0, 0, 0], ["Co", "3c", 0, 0.5, 0.5]], "relaxed_in": "r²SCAN", "before_relaxation": {"source": "a calculated one from the Materials Project", "space_group": "Pm-3m", "cell": {"a": 3.614}, "sites": [["Nb", "1a", 0, 0, 0], ["Co", "3c", 0, 0.5, 0.5]]}}, "values": {"formation_energy_eV_per_atom": -0.002, "energy_above_hull_meV_per_atom": 61, "cohesive_energy_eV_per_atom": 5.16, "band_gap_eV": 0.0, "states_at_fermi_level_per_eV_per_atom": 0.67, "unenhanced_sommerfeld_coefficient_mJ_per_K2_per_mol_of_atoms": 1.58, "density_g_per_cm3": 9.43, "volume_Å3_per_atom": 11.88, "magnetic_order": "ferromagnetic", "kind_of_order_is_decided_in_this_method": true, "net_moment_μB_per_formula_unit": 1.79, "dimensions_of_bonding": 3, "is_polar": false, "nearest_neighbours_Å": {"Nb–Co": 2.56}, "neighbours": {"Nb": "12 Co at 2.56 Å [cuboctahedron]", "Co": "4 Nb at 2.56 Å and 8 Co at 2.56 Å [cuboctahedron]"}, "shortest_distances_of_other_pairs_Å": {"Nb–Nb": 3.62}, "lowest_mixture_of_other_formulas": [{"formula": "NbCo", "space_group": "Pm-3m", "share_of_atoms": 0.5, "formation_energy_eV_per_atom": -0.127, "structure_is_from": "the Materials Project"}, {"formula": "Co", "share_of_atoms": 0.5}], "energy_above_that_mixture_meV_per_atom": 61}, "measured": ["Measured on NbCo3 (phase not stated): formation enthalpy -14.1 kcal/mol, or -0.153 eV/atom (298 K).", "Measured on NbCo3 (phase not stated): formation enthalpy -14.1 kcal/mol (298 K).", "Measured on Co3Nb (C15, Fd-3m): saturation moment per atom 0.128 μB."], "notes_on_the_results": {"notes": ["Another structure of this formula, one from the Materials Project in space group P6_3mc, lies 32 meV per atom below the crystal. That structure has a formation energy of −0.034 eV per atom and 12.6 Å³ per atom, and is listed with 24 atoms in its primitive cell. On its own mesh of k-points, that structure's gap is zero in r²SCAN. The Materials Project or the COD lists a sample in that space group."]}, "run_times": {"relaxation_and_ground_state": ["The learned potential PET-OMat, first guess at the structure, which DFT may not use (4 atoms): 9 s on 4 vCPUs (AMD EPYC).", "r²SCAN single point (4 atoms, 256 k-points, spin-polarised): 9 s on 4 vCPUs (Intel Xeon).", "r²SCAN relaxation (4 atoms, 864 k-points, spin-polarised, 4 steps): 12 s on 4 vCPUs (Intel Xeon).", "r²SCAN relaxation, 4 runs (spin-polarised): from 10 s (4 atoms, 5,488 k-points, 5 steps) to 25 s (16 atoms, 242 k-points, 9 steps) on 16 vCPUs (Intel Xeon), summing to 62 s.", "r²SCAN single point, 11 runs (light settings): from 6 s (4 atoms, 686 k-points) to 30 s (8 atoms, 432 k-points, spin-polarised) on 4 vCPUs (Intel Xeon), summing to 2.5 min.", "r²SCAN single point, 3 runs (spin-polarised): from 11 s (16 atoms, 256 k-points, light settings) to 51 s (16 atoms, 1,372 k-points) on 16 vCPUs (Intel Xeon), summing to 86 s.", "r²SCAN single point with band energies (4 atoms, 5,488 k-points, bands at 176 k-points, spin-polarised): 26 s on 4 vCPUs (Intel Xeon).", "Together these used 53 vCPU-minutes."]}}